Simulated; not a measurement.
{"formula": "V3O4F2", "space_group": "P-1", "property": "Bader charges", "method": {"name": "r²SCAN+U (U = 1 eV on V), with Bader's analysis of the density", "program": "our DFT code", "known_error": "In our tests on over 100 crystals, our DFT code's and VASP's mean charges of an element differed by 0.01 e in the median, and by about 0.3 e at most, in perchlorates, where our DFT code's match a calculation with all the electrons."}, "notes": ["Sites are numbered by element in the order of the structure's list, and are given only where an element's atoms differ by 0.05 e or more.", "A Bader charge is not an oxidation state: in a salt it's usually smaller, and in an alloy it also counts how the atoms share the space.", "Our own script averages the atoms' charges, and gives any maximum of the density on a bond between two like atoms of a non-metal or metalloid to those atoms.", "The remaining notes are on the crystal's structure and ground state.", "In our tests on oxides, the gap in r²SCAN with a U missed measured ones by 0.5 eV on average, and was about as often too wide as too narrow.", "r²SCAN+U can choose the wrong magnetic order, or give one to a crystal that really has none."], "structure": {"cell": {"a": 4.572, "b": 5.524, "c": 7.591, "alpha": 86.08, "beta": 89.93, "gamma": 90.05}, "sites": [["V", "1a", 0, 0, 0], ["V", "1e", 0.5, 0.5, 0], ["V", "2i", 0.0323, 0.6766, 0.3331], ["V", "2i", 0.448, 0.1754, 0.3441], ["O", "2i", 0.1894, 0.7016, 0.1033], ["O", "2i", 0.2102, 0.3729, 0.4396], ["O", "2i", 0.3001, 0.8813, 0.4396], ["O", "2i", 0.3105, 0.2003, 0.1099], ["F", "2i", 0.2082, 0.0253, 0.7618], ["F", "2i", 0.2972, 0.5362, 0.7592]], "relaxed_in": "r²SCAN+U (U = 1 eV on V)", "starting_structure": "a calculated one from the Materials Project"}, "values": {"mean_charges_e": {"V": 2.08, "O": -1.17, "F": -0.78}, "charges_of_unlike_sites_e": {"V1": 2.02, "V2": 2.01, "V3": 2.02, "V4": 2.2, "O1": -1.21, "O2": -1.12, "O3": -1.16, "O4": -1.19}, "mean_basin_volumes_Å3": {"V": 7.7, "O": 12.4, "F": 11.4}}, "ground_state": {"method": "r²SCAN+U", "program": "our DFT code", "energy_above_hull_meV_per_atom": 18, "magnetic_order": "ferromagnetic"}, "notes_on_the_results": {"notes": ["The remaining notes are on the crystal's structure and ground state.", "Another structure of this formula, one from the Materials Project in space group Pmn2_1, lies 17 meV per atom below the crystal."]}, "run_times": {"this_property": ["Our DFT code, r²SCAN+U single point with Bader charges (18 atoms, 192 k-points, spin-polarised): 52 s on 16 vCPUs (AMD EPYC)."]}}